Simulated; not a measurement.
{"formula": "YIrO4", "space_group": "P2_1/c", "property": "shifts of the vibrations at Γ with pressure", "method": {"name": "harmonic modes at Γ, from force constants by displacements in r²SCAN, in cells with 1% less and more volume, with the shape and atoms relaxed, in the same magnetic order", "program": "The DFT code, with our own scripts for the modes and their slopes", "known_error": "We haven't tested a magnet's slopes against measurement, but in 14 insulators without moments, half of 62 measured slopes, all under 10 cm⁻¹ per GPa, were met within 0.4."}, "notes": ["A Grüneisen parameter is −d ln ν/d ln V, and a slope is that times the frequency over the bulk modulus, both at zero pressure and 0 K.", "In our tests, two codes' Grüneisen parameters differed by up to 0.15 for lines above 170 cm⁻¹, and mostly by up to 0.4 for those from 90 to 150, and none under 90 was compared. For a line near 90 cm⁻¹ that pressure softens fast, they were −5.9 and −4.4.", "Polar modes are taken at their transverse frequencies.", "The cell's angles change too, so the axes' changes needn't add up to the volume's.", "Wavevectors q are in the reciprocal axes of the conventional cell.", "The values leave out spin–orbit coupling.", "The remaining notes are on the crystal's structure and ground state.", "The ground state's two gaps alone don't show whether spin–orbit coupling has inverted the bands.", "The magnetic orders were compared without spin–orbit coupling, which is strong on Ir, and can change which is lowest.", "r²SCAN can choose the wrong magnetic order, or give one to a crystal that really has none."], "caution": "Some of these results are doubtful; see the notes after them.", "values": {"highest_mode_slope_cm-1_per_GPa": 4.4, "highest_mode_gruneisen_parameter": 1.04, "least_gruneisen_parameter_of_modes_from_50_cm-1": -0.8, "modes": [{"frequency_cm-1": 74, "symmetry": "Bg", "allowed_in": "Raman", "gruneisen_parameter": -0.8, "slope_cm-1_per_GPa": -0.3, "kinetic_energy_and_motion": "Y 60%, Ir 25%"}, {"frequency_cm-1": 93, "symmetry": "Au", "allowed_in": "infrared", "gruneisen_parameter": 0.2, "slope_cm-1_per_GPa": 0.1, "kinetic_energy_and_motion": "Y 67%, O 31%"}, {"frequency_cm-1": 98, "symmetry": "Bg", "allowed_in": "Raman", "gruneisen_parameter": 0.4, "slope_cm-1_per_GPa": 0.2, "kinetic_energy_and_motion": "Ir 63%, O 23%"}, {"frequency_cm-1": 100, "symmetry": "Ag", "allowed_in": "Raman", "gruneisen_parameter": 0.9, "slope_cm-1_per_GPa": 0.5, "kinetic_energy_and_motion": "Ir 59%, Y 30%"}, {"frequency_cm-1": 113, "symmetry": "Bu", "allowed_in": "infrared", "gruneisen_parameter": -0.1, "slope_cm-1_per_GPa": -0.1, "kinetic_energy_and_motion": "Y 54%, O 30%, Ir 17%"}, {"frequency_cm-1": 123, "symmetry": "Ag", "allowed_in": "Raman", "gruneisen_parameter": 2.4, "slope_cm-1_per_GPa": 1.8, "kinetic_energy_and_motion": "Y 54%, O 30%, Ir 16%"}, {"frequency_cm-1": 129, "symmetry": "Ag", "allowed_in": "Raman", "gruneisen_parameter": 1.0, "slope_cm-1_per_GPa": 0.8, "kinetic_energy_and_motion": "Ir 67%, Y 17%, O 16%"}, {"frequency_cm-1": 145, "symmetry": "Bu", "allowed_in": "infrared", "gruneisen_parameter": 1.6, "slope_cm-1_per_GPa": 1.4, "kinetic_energy_and_motion": "Y 60%, Ir 24%, O 16%"}, {"frequency_cm-1": 145, "symmetry": "Bg", "allowed_in": "Raman", "gruneisen_parameter": 1.1, "slope_cm-1_per_GPa": 1.0, "kinetic_energy_and_motion": "Ir 47%, Y 31%, O 21%"}, {"frequency_cm-1": 147, "symmetry": "Au", "allowed_in": "infrared", "gruneisen_parameter": 0.7, "slope_cm-1_per_GPa": 0.6, "kinetic_energy_and_motion": "Ir 41%, O 37%, Y 22%"}, {"frequency_cm-1": 151, "symmetry": "Ag", "allowed_in": "Raman", "gruneisen_parameter": 1.2, "slope_cm-1_per_GPa": 1.1, "kinetic_energy_and_motion": "Y 53%, Ir 38%"}, {"frequency_cm-1": 166, "symmetry": "Au", "allowed_in": "infrared", "gruneisen_parameter": 1.0, "slope_cm-1_per_GPa": 0.9, "kinetic_energy_and_motion": "Y 41%, O 30%, Ir 30%"}, {"frequency_cm-1": 166, "symmetry": "Ag", "allowed_in": "Raman", "gruneisen_parameter": 0.7, "slope_cm-1_per_GPa": 0.7, "kinetic_energy_and_motion": "Y 47%, Ir 46%"}, {"frequency_cm-1": 178, "symmetry": "Bu", "allowed_in": "infrared", "gruneisen_parameter": 0.93, "slope_cm-1_per_GPa": 1.0, "kinetic_energy_and_motion": "Y 88%"}, {"frequency_cm-1": 179, "symmetry": "Ag", "allowed_in": "Raman", "gruneisen_parameter": 1.18, "slope_cm-1_per_GPa": 1.2, "kinetic_energy_and_motion": "Y 68%, Ir 22%"}, {"frequency_cm-1": 190, "symmetry": "Bg", "allowed_in": "Raman", "gruneisen_parameter": 2.3, "slope_cm-1_per_GPa": 2.6, "kinetic_energy_and_motion": "O 40%, Y 39%, Ir 21%"}, {"frequency_cm-1": 192, "symmetry": "Bu", "allowed_in": "infrared", "gruneisen_parameter": 0.66, "slope_cm-1_per_GPa": 0.8, "kinetic_energy_and_motion": "Ir 71%, O 19%"}, {"frequency_cm-1": 194, "symmetry": "Bg", "allowed_in": "Raman", "gruneisen_parameter": 0.58, "slope_cm-1_per_GPa": 0.7, "kinetic_energy_and_motion": "Y 53%, O 31%, Ir 15%"}, {"frequency_cm-1": 201, "symmetry": "Au", "allowed_in": "infrared", "gruneisen_parameter": 0.7, "slope_cm-1_per_GPa": 0.8, "kinetic_energy_and_motion": "Ir 72%, Y 17%"}, {"frequency_cm-1": 210, "symmetry": "Bg", "allowed_in": "Raman", "gruneisen_parameter": 1.43, "slope_cm-1_per_GPa": 1.8, "kinetic_energy_and_motion": "Ir 58%, Y 28%"}, {"frequency_cm-1": 215, "symmetry": "Au", "allowed_in": "infrared", "gruneisen_parameter": 1.01, "slope_cm-1_per_GPa": 1.3, "kinetic_energy_and_motion": "Y 54%, O 28%, Ir 18%"}, {"frequency_cm-1": 247, "symmetry": "Bu", "allowed_in": "infrared", "gruneisen_parameter": 0.52, "slope_cm-1_per_GPa": 0.8, "kinetic_energy_and_motion": "O 72%"}, {"frequency_cm-1": 256, "symmetry": "Ag", "allowed_in": "Raman", "gruneisen_parameter": 0.45, "slope_cm-1_per_GPa": 0.7, "kinetic_energy_and_motion": "O 79%"}, {"frequency_cm-1": 266, "symmetry": "Au", "allowed_in": "infrared", "gruneisen_parameter": 0.42, "slope_cm-1_per_GPa": 0.7, "kinetic_energy_and_motion": "O 62%, Y 27%"}, {"frequency_cm-1": 282, "symmetry": "Bu", "allowed_in": "infrared", "gruneisen_parameter": 1.66, "slope_cm-1_per_GPa": 2.8, "kinetic_energy_and_motion": "O 76%, Ir 18%"}, {"frequency_cm-1": 285, "symmetry": "Bg", "allowed_in": "Raman", "gruneisen_parameter": 0.51, "slope_cm-1_per_GPa": 0.9, "kinetic_energy_and_motion": "O 70%, Ir 17%"}, {"frequency_cm-1": 289, "symmetry": "Au", "allowed_in": "infrared", "gruneisen_parameter": 0.34, "slope_cm-1_per_GPa": 0.6, "kinetic_energy_and_motion": "O 64%, Ir 23%"}, {"frequency_cm-1": 296, "symmetry": "Bg", "allowed_in": "Raman", "gruneisen_parameter": 1.21, "slope_cm-1_per_GPa": 2.1, "kinetic_energy_and_motion": "Y 48%, O 38%"}, {"frequency_cm-1": 297, "symmetry": "Au", "allowed_in": "infrared", "gruneisen_parameter": 0.57, "slope_cm-1_per_GPa": 1.0, "kinetic_energy_and_motion": "O 78%"}, {"frequency_cm-1": 304, "symmetry": "Au", "allowed_in": "infrared", "gruneisen_parameter": 1.18, "slope_cm-1_per_GPa": 2.1, "kinetic_energy_and_motion": "O 77%, Y 15%"}, {"frequency_cm-1": 306, "symmetry": "Ag", "allowed_in": "Raman", "gruneisen_parameter": 0.28, "slope_cm-1_per_GPa": 0.5, "kinetic_energy_and_motion": "O 89%"}, {"frequency_cm-1": 306, "symmetry": "Bu", "allowed_in": "infrared", "gruneisen_parameter": 0.01, "slope_cm-1_per_GPa": 0.0, "kinetic_energy_and_motion": "O 90%"}, {"frequency_cm-1": 333, "symmetry": "Bu", "allowed_in": "infrared", "gruneisen_parameter": 0.02, "slope_cm-1_per_GPa": 0.0, "kinetic_energy_and_motion": "O 92%"}, {"frequency_cm-1": 333, "symmetry": "Ag", "allowed_in": "Raman", "gruneisen_parameter": 1.09, "slope_cm-1_per_GPa": 2.1, "kinetic_energy_and_motion": "O 99%"}, {"frequency_cm-1": 346, "symmetry": "Bg", "allowed_in": "Raman", "gruneisen_parameter": 1.14, "slope_cm-1_per_GPa": 2.3, "kinetic_energy_and_motion": "O 96%"}, {"frequency_cm-1": 351, "symmetry": "Ag", "allowed_in": "Raman", "gruneisen_parameter": 0.54, "slope_cm-1_per_GPa": 1.1, "kinetic_energy_and_motion": "O 99%"}, {"frequency_cm-1": 359, "symmetry": "Bg", "allowed_in": "Raman", "gruneisen_parameter": 0.4, "slope_cm-1_per_GPa": 0.8, "kinetic_energy_and_motion": "O 87%"}, {"frequency_cm-1": 363, "symmetry": "Au", "allowed_in": "infrared", "gruneisen_parameter": 1.21, "slope_cm-1_per_GPa": 2.6, "kinetic_energy_and_motion": "O 91%"}, {"frequency_cm-1": 375, "symmetry": "Ag", "allowed_in": "Raman", "gruneisen_parameter": 1.11, "slope_cm-1_per_GPa": 2.5, "kinetic_energy_and_motion": "O 87%"}, {"frequency_cm-1": 395, "symmetry": "Bu", "allowed_in": "infrared", "gruneisen_parameter": 0.8, "slope_cm-1_per_GPa": 1.9, "kinetic_energy_and_motion": "O 91%"}, {"frequency_cm-1": 397, "symmetry": "Ag", "allowed_in": "Raman", "gruneisen_parameter": 0.74, "slope_cm-1_per_GPa": 1.8, "kinetic_energy_and_motion": "O 90%"}, {"frequency_cm-1": 407, "symmetry": "Au", "allowed_in": "infrared", "gruneisen_parameter": 0.61, "slope_cm-1_per_GPa": 1.5, "kinetic_energy_and_motion": "O 94%"}, {"frequency_cm-1": 414, "symmetry": "Bu", "allowed_in": "infrared", "gruneisen_parameter": 1.37, "slope_cm-1_per_GPa": 3.4, "kinetic_energy_and_motion": "O 94%"}, {"frequency_cm-1": 415, "symmetry": "Bg", "allowed_in": "Raman", "gruneisen_parameter": 1.08, "slope_cm-1_per_GPa": 2.6, "kinetic_energy_and_motion": "O 91%"}, {"frequency_cm-1": 425, "symmetry": "Bg", "allowed_in": "Raman", "gruneisen_parameter": 1.07, "slope_cm-1_per_GPa": 2.7, "kinetic_energy_and_motion": "O 97%"}, {"frequency_cm-1": 464, "symmetry": "Ag", "allowed_in": "Raman", "gruneisen_parameter": 1.74, "slope_cm-1_per_GPa": 4.8, "kinetic_energy_and_motion": "O 94%"}, {"frequency_cm-1": 466, "symmetry": "Au", "allowed_in": "infrared", "gruneisen_parameter": 1.97, "slope_cm-1_per_GPa": 5.5, "kinetic_energy_and_motion": "O 94%"}, {"frequency_cm-1": 471, "symmetry": "Bu", "allowed_in": "infrared", "gruneisen_parameter": 1.55, "slope_cm-1_per_GPa": 4.3, "kinetic_energy_and_motion": "O 91%"}, {"frequency_cm-1": 485, "symmetry": "Ag", "allowed_in": "Raman", "gruneisen_parameter": 1.36, "slope_cm-1_per_GPa": 3.9, "kinetic_energy_and_motion": "O 96%"}, {"frequency_cm-1": 498, "symmetry": "Bu", "allowed_in": "infrared", "gruneisen_parameter": 1.47, "slope_cm-1_per_GPa": 4.3, "kinetic_energy_and_motion": "O 94%; stretches Ir–O"}, {"frequency_cm-1": 510, "symmetry": "Bg", "allowed_in": "Raman", "gruneisen_parameter": 1.25, "slope_cm-1_per_GPa": 3.8, "kinetic_energy_and_motion": "O 93%; stretches Ir–O"}, {"frequency_cm-1": 522, "symmetry": "Bu", "allowed_in": "infrared", "gruneisen_parameter": 1.41, "slope_cm-1_per_GPa": 4.4, "kinetic_energy_and_motion": "O 98%; stretches Ir–O"}, {"frequency_cm-1": 529, "symmetry": "Bg", "allowed_in": "Raman", "gruneisen_parameter": 1.37, "slope_cm-1_per_GPa": 4.3, "kinetic_energy_and_motion": "O 95%; stretches Ir–O"}, {"frequency_cm-1": 534, "symmetry": "Ag", "allowed_in": "Raman", "gruneisen_parameter": 1.31, "slope_cm-1_per_GPa": 4.1, "kinetic_energy_and_motion": "O 97%; stretches Ir–O"}, {"frequency_cm-1": 537, "symmetry": "Au", "allowed_in": "infrared", "gruneisen_parameter": 1.01, "slope_cm-1_per_GPa": 3.2, "kinetic_energy_and_motion": "O 94%; stretches Ir–O"}, {"frequency_cm-1": 571, "symmetry": "Bg", "allowed_in": "Raman", "gruneisen_parameter": 0.87, "slope_cm-1_per_GPa": 2.9, "kinetic_energy_and_motion": "O 94%"}, {"frequency_cm-1": 578, "symmetry": "Au", "allowed_in": "infrared", "gruneisen_parameter": 1.21, "slope_cm-1_per_GPa": 4.2, "kinetic_energy_and_motion": "O 98%; stretches Ir–O"}, {"frequency_cm-1": 606, "symmetry": "Au", "allowed_in": "infrared", "gruneisen_parameter": 1.3, "slope_cm-1_per_GPa": 4.7, "kinetic_energy_and_motion": "O 99%; stretches Ir–O"}, {"frequency_cm-1": 622, "symmetry": "Ag", "allowed_in": "Raman", "gruneisen_parameter": 1.74, "slope_cm-1_per_GPa": 6.4, "kinetic_energy_and_motion": "O 97%; stretches Ir–O"}, {"frequency_cm-1": 625, "symmetry": "Bg", "allowed_in": "Raman", "gruneisen_parameter": 1.66, "slope_cm-1_per_GPa": 6.2, "kinetic_energy_and_motion": "O 99%; stretches Ir–O"}, {"frequency_cm-1": 627, "symmetry": "Bu", "allowed_in": "infrared", "gruneisen_parameter": 1.59, "slope_cm-1_per_GPa": 5.9, "kinetic_energy_and_motion": "O 98%; stretches Ir–O"}, {"frequency_cm-1": 634, "symmetry": "Bu", "allowed_in": "infrared", "gruneisen_parameter": 1.38, "slope_cm-1_per_GPa": 5.2, "kinetic_energy_and_motion": "O 98%; stretches Ir–O"}, {"frequency_cm-1": 648, "symmetry": "Ag", "allowed_in": "Raman", "gruneisen_parameter": 1.5, "slope_cm-1_per_GPa": 5.8, "kinetic_energy_and_motion": "O 96%; stretches Ir–O"}, {"frequency_cm-1": 654, "symmetry": "Bg", "allowed_in": "Raman", "gruneisen_parameter": 1.37, "slope_cm-1_per_GPa": 5.3, "kinetic_energy_and_motion": "O 96%; stretches Ir–O"}, {"frequency_cm-1": 655, "symmetry": "Au", "allowed_in": "infrared", "gruneisen_parameter": 1.42, "slope_cm-1_per_GPa": 5.5, "kinetic_energy_and_motion": "O 97%; stretches Ir–O"}, {"frequency_cm-1": 685, "symmetry": "Bu", "allowed_in": "infrared", "gruneisen_parameter": 1.2, "slope_cm-1_per_GPa": 4.8, "kinetic_energy_and_motion": "O 97%; stretches Ir–O"}, {"frequency_cm-1": 713, "symmetry": "Bg", "allowed_in": "Raman", "gruneisen_parameter": 1.25, "slope_cm-1_per_GPa": 5.3, "kinetic_energy_and_motion": "O 100%; stretches Ir–O"}, {"frequency_cm-1": 717, "symmetry": "Au", "allowed_in": "infrared", "gruneisen_parameter": 1.16, "slope_cm-1_per_GPa": 4.9, "kinetic_energy_and_motion": "O 100%; stretches Ir–O"}, {"frequency_cm-1": 720, "symmetry": "Ag", "allowed_in": "Raman", "gruneisen_parameter": 1.04, "slope_cm-1_per_GPa": 4.4, "kinetic_energy_and_motion": "O 96%; stretches Ir–O"}], "bulk_modulus_GPa": 169, "percent_change_of_axes_for_1_percent_of_volume": {"a": 0.51, "b": 0.21, "c": 0.31}}, "structure": {"cell": {"a": 7.524, "b": 5.334, "c": 7.335, "beta": 98.94}, "sites": [["Y", "4e", 0.1523, 0.2205, 0.392], ["Ir", "4e", 0.338, 0.7292, 0.1995], ["O", "4e", 0.1121, 0.5257, 0.1764], ["O", "4e", 0.1873, 0.0122, 0.1205], ["O", "4e", 0.3328, 0.6228, 0.9445], ["O", "4e", 0.4399, 0.0976, 0.8049]], "relaxed_in": "r²SCAN", "starting_structure": "a calculated one from the Alexandria database"}, "ground_state": {"method": "r²SCAN", "program": "dft", "energy_above_hull_meV_per_atom": 11, "magnetic_order": "antiferromagnetic"}, "notes_on_the_results": {"notes": ["Its harmonic spectrum, by frozen waves, has a mode of 19i cm⁻¹ at q = (1/2, 0, 0), so the crystal may distort at 0 K, and all of this is for the undistorted structure.", "The remaining notes are on the crystal's structure and ground state.", "Without a U, the gap in r²SCAN of a compound with moments on an open d shell can be several times too narrow.", "By the formula's charges, its Ir has four 5d electrons, and in an octahedron spin–orbit coupling usually leaves such an ion with no moment (J = 0). So the real crystal may well have no moments on Ir, and no order of them. In our tests K₂OsBr₆ and Ba₂YIrO₆ kept their moments even with the coupling, though both are really non-magnetic (Warzanowski et al., doi:10.1103/PhysRevB.108.125120, 2023; and Hammerath et al., arXiv:1707.06027, 2017)."]}, "run_times": {"this_property": ["r²SCAN relaxation in a fixed cell, 7 runs (24 atoms, 128 k-points, spin-polarised): from 34 s (1 step) to 1.8 min (5 steps) on 16 vCPUs (AMD EPYC), summing to 8.8 min.", "r²SCAN finite-difference Γ-point phonons with their ground state, 3 runs (24 atoms, 128 k-points, spin-polarised): 43 to 59 min each on 16 vCPUs (Intel Xeon), summing to 2.6 h.", "Together these used 43 vCPU-hours."]}}